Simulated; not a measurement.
{"formula": "La2InTe", "space_group": "Pmmm", "property": "plasma frequency and Fermi velocity", "method": {"name": "r²SCAN+rVV10", "program": "The DFT code and BoltzTraP2 26.3.1", "known_error": "In our tests on 28 metals, its plasma frequencies missed the measured ones by 13% in the median and were mostly too high, most of all in the magnets Fe and FeSn, at 1.7 and 2.6 times the measured."}, "notes": ["BoltzTraP2 interpolated the bands from 1650 irreducible k-points. The sums over the Fermi surface are at 300 K, without spin–orbit coupling. The plasma frequency is Drude's, unscreened. All electrons are taken to have one mean free path λ, which isn't calculated. Correlations that make electrons heavier are left out."], "structure": {"cell": {"a": 4.402, "b": 4.8, "c": 6.513}, "sites": [["La", "1a", 0, 0, 0], ["La", "1h", 0.5, 0.5, 0.5], ["In", "1c", 0, 0, 0.5], ["Te", "1f", 0.5, 0.5, 0]], "relaxed_in": "r²SCAN+rVV10", "starting_structure": "a calculated one from the Alexandria database"}, "values": {"plasma_frequency_eV": 3.04, "rms_fermi_velocity_1e5_m_per_s": 4.24, "resistivity_times_mean_free_path_1e-16_ohm_m2": 23.9, "lowest_plasma_frequency_eV": 2.54, "highest_plasma_frequency_eV": 3.37, "resistivity_times_mean_free_path_along_best_axis_1e-16_ohm_m2": 20.2, "resistivity_times_mean_free_path_along_worst_axis_1e-16_ohm_m2": 32.5}, "ground_state": {"method": "r²SCAN+rVV10", "program": "dft", "energy_above_hull_meV_per_atom": 102, "magnetic_order": "none"}, "notes_on_the_results": {"notes": ["The plasma frequency is 3.37 eV along c, 3.16 along a and 2.54 along b, with a root mean square of 3.04. On their own k-mesh, these sums have 0.68 states per eV and atom at the Fermi level.", "The resistivity times λ is 20.2 × 10⁻¹⁶ Ω m² along c, 22.2 along a and 32.5 along b, with a harmonic mean of 23.9.", "The remaining notes are on the crystal's structure and ground state.", "Another structure of this formula, one from Alexandria in space group Cmcm, lies 93 meV per atom below the crystal."]}, "run_times": {"this_property": ["r²SCAN+rVV10 single point with band energies (4 atoms, 288 k-points, bands at 105 k-points): 19 s on 4 vCPUs (Intel Xeon).", "r²SCAN+rVV10 single point with band energies, 6 runs (4 atoms, 288 k-points): from 6 s (bands at 264 k-points) to 21 s (bands at 1,650 k-points) on 16 vCPUs (Intel Xeon), summing to 67 s.", "BoltzTraP2, band interpolation and Boltzmann transport, 4 runs (4 atoms, 4 bands): from 2 s (105 irreducible k-points) to 15 s (1,650 irreducible k-points) on 4 vCPUs (AMD EPYC), summing to 24 s.", "Together these used 21 vCPU-minutes."]}}